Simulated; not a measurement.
{"formula": "Na2RuOsO6", "space_group": "P2_1/c", "property": "band gap", "method": {"name": "HSE06, without phonons or spin–orbit coupling", "program": "dft", "known_error": "In our one test on a magnet of a 4d or 5d metal HSE06's gap was about 2 eV wider than the measured one, and in 44 magnetic insulators of 3d metals it missed by 0.7 eV on average."}, "notes": ["The least direct gap is taken within one spin.", "HSE06's band edges were sought on its k-mesh, at points where the ground state's bands lie at or near their edges, and where its own levels pointed to a narrower gap. So a place that symmetry doesn't fix is usually taken from those bands, and is only rough.", "HSE06 with spin–orbit coupling isn't set up here for magnets.", "Spin–orbit coupling, which is left out, may change this gap.", "Coordinates of k are in the reciprocal axes of the conventional cell.", "The remaining notes are on the crystal's structure and ground state.", "The magnetic orders were compared without spin–orbit coupling, which is strong on Ru and Os, and can change which is lowest.", "r²SCAN can choose the wrong magnetic order, or give one to a crystal that really has none."], "caution": "Some of these results are doubtful; see the notes after them.", "values": {"band_gap_eV": 0.87, "gap_type": "indirect", "valence_top_at": "near k = (0.26, 0, 0)", "conduction_bottom_at": "near k = (0.26, 0.24, −0.23)", "least_direct_gap_eV": 0.93, "least_direct_gap_at": "near k = (0.24, 0.24, −0.19)", "band_gap_with_spin_orbit_eV": null}, "structure": {"cell": {"a": 5.294, "b": 5.363, "c": 9.208, "beta": 125.05}, "sites": [["Na", "4e", 0.2401, 0.0411, 0.7499], ["Ru", "2a", 0, 0, 0], ["Os", "2d", 0.5, 0, 0.5], ["O", "4e", 0.1655, 0.2062, 0.4577], ["O", "4e", 0.2545, 0.709, 0.4581], ["O", "4e", 0.3347, 0.013, 0.2516]], "relaxed_in": "r²SCAN", "starting_structure": "a calculated one from the Open Quantum Materials Database"}, "ground_state": {"method": "r²SCAN", "program": "dft", "energy_above_hull_meV_per_atom": 7, "band_gap_eV": 0.05, "band_gap_with_spin_orbit_eV": 0.0, "magnetic_order": "ferrimagnetic"}, "notes_on_the_results": {"notes": ["Both edges belong to the spin of the negative moments.", "HSE06 can hold up moments and open a false gap in a compound of a 4d or 5d metal that is really a metal, as many ruthenates and molybdates are."]}, "run_times": {"this_property": ["HSE06 single point with band energies, 3 runs (20 atoms, 36 k-points, spin-polarised): from 76 s (bands at 13 k-points) to 76 s (bands at 15 k-points) on 16 vCPUs (Intel Xeon), summing to 3.8 min.", "PBEsol+U single point (20 atoms, 12 k-points, spin-polarised): 14 s on 4 vCPUs (Intel Xeon).", "HSE06 single point (20 atoms, 36 k-points, spin-polarised): 54 s on 16 vCPUs (Intel Xeon).", "Together these used 76 vCPU-minutes."]}}